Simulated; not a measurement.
{"series": "Core levels of the products of the adsorption of ClF3 on bare silicides and aluminides", "what_changes": "the compound", "about": "These values are gathered from the members' own records, and the series may have further members that aren't given here. A pair of members is compared in the methods that have both. The methods disagree on it if two put it in opposite orders, each by more than any stated margin, and it's otherwise too close to tell if one is within that margin. Signs are counted likewise. A percentage is null where the mean size is within the margin. Agreement between methods doesn't show that they're right.", "quantities": [{"quantity": "Cl 2p3/2 binding energy from the Fermi level, in eV", "methods_and_checks": ["Plane-wave PAW DFT in VASP 6.6.1, as the difference of total energies with and without a core hole, corrected on a surface for the hole's periodic images. Each functional takes the same structure, which r²SCAN+rVV10 in our DFT code relaxed, mostly from a learned potential's proposal. Each element's binding energies are tied to one measured line, so the functionals' agreement on their size shows little, and it's their changes between members that test them. The runs have a frozen core, and on our test molecules r²SCAN's 2p shifts of Al, Si, P and S were on average 6 to 7% larger than all-electron PySCF's, by up to 0.6 eV, and some metals' were off by as large a share or more. A small shift whose initial- and final-state parts nearly cancel can be off by a larger one. A member with unlike atoms of an element gives the sort that its note names. Unless the quantity names an element, that atom can be of another element from one member to the next, as the one that binds comes first. Outside metals each face has its own zero, its vacuum level, so a change of binding energy between faces includes that of their potentials, and spectra wouldn't show it as it stands. Members can differ in their site and coverage, and their own records have the known errors."], "members": [{"member": "bare C54-TiSi₂(001)", "note": "2p3/2 of Cl, bonded to Ti of the surface; its sort is unchecked against measurements", "r²SCAN": 197.97, "RPBE": 198.01, "PBEsol": 198.06}, {"member": "bare CoSi₂(111), ending in a Si–Co–Si trilayer", "note": "2p3/2 of Cl, bonded to Si of the surface; its sort is unchecked against measurements", "r²SCAN": 198.58, "RPBE": 198.64, "PBEsol": 198.65}, {"member": "bare NiSi(010), in the setting Pnma, whose b is the shortest axis", "note": "2p3/2 of Cl, bonded to Si of the surface; its sort is unchecked against measurements", "r²SCAN": 198.4, "RPBE": 198.43, "PBEsol": 198.42}, {"member": "bare NiAl(110)", "note": "2p3/2 of Cl, bonded to 2 Ni and Al of the surface; its sort is unchecked against measurements", "r²SCAN": 198.97, "RPBE": 199.02, "PBEsol": 199.06}, {"member": "bare RuAl(110)", "note": "2p3/2 of Cl, bonded to Al and 2 Ru of the surface; its sort is unchecked against measurements", "r²SCAN": 198.79, "RPBE": 198.85, "PBEsol": 198.89}], "agreement": {"margin": 0.1, "all methods": {"on_each_member's_sign": {"agree": 5, "disagree": 0}, "on_each_pair's_order": {"agree": 10, "disagree": 0}}, "RPBE against r²SCAN": {"on_each_member's_sign": {"agree": 5, "disagree": 0}, "on_each_pair's_order": {"agree": 10, "disagree": 0}, "mean_difference": 0.048, "mean_absolute_difference_as_percent_of_the_mean_size": 0.0, "mean_absolute_difference_in_changes_between_members_as_percent_of_their_mean_size": 3.3}, "PBEsol against r²SCAN": {"on_each_member's_sign": {"agree": 5, "disagree": 0}, "on_each_pair's_order": {"agree": 10, "disagree": 0}, "mean_difference": 0.074, "mean_absolute_difference_as_percent_of_the_mean_size": 0.0, "mean_absolute_difference_in_changes_between_members_as_percent_of_their_mean_size": 7.5}}}, {"quantity": "shift from free ClF3's Cl bonded to 3 F, in eV", "methods_and_checks": ["Plane-wave PAW DFT in VASP 6.6.1, as the difference of total energies with and without a core hole, corrected on a surface for the hole's periodic images. Each functional takes the same structure, which r²SCAN+rVV10 in our DFT code relaxed, mostly from a learned potential's proposal. Each element's binding energies are tied to one measured line, so the functionals' agreement on their size shows little, and it's their changes between members that test them. The runs have a frozen core, and on our test molecules r²SCAN's 2p shifts of Al, Si, P and S were on average 6 to 7% larger than all-electron PySCF's, by up to 0.6 eV, and some metals' were off by as large a share or more. A small shift whose initial- and final-state parts nearly cancel can be off by a larger one. A member with unlike atoms of an element gives the sort that its note names. Unless the quantity names an element, that atom can be of another element from one member to the next, as the one that binds comes first. Outside metals each face has its own zero, its vacuum level, so a change of binding energy between faces includes that of their potentials, and spectra wouldn't show it as it stands. Members can differ in their site and coverage, and their own records have the known errors."], "members": [{"member": "bare C54-TiSi₂(001)", "note": "2p3/2 of Cl, bonded to Ti of the surface; counted from free ClF3's Cl bonded to 3 F; its sort is unchecked against measurements", "r²SCAN": -11.05, "RPBE": -10.82, "PBEsol": -10.68}, {"member": "bare CoSi₂(111), ending in a Si–Co–Si trilayer", "note": "2p3/2 of Cl, bonded to Si of the surface; counted from free ClF3's Cl bonded to 3 F; its sort is unchecked against measurements", "r²SCAN": -8.91, "RPBE": -8.79, "PBEsol": -8.72}, {"member": "bare NiSi(010), in the setting Pnma, whose b is the shortest axis", "note": "2p3/2 of Cl, bonded to Si of the surface; counted from free ClF3's Cl bonded to 3 F; its sort is unchecked against measurements", "r²SCAN": -9.67, "RPBE": -9.53, "PBEsol": -9.43}, {"member": "bare NiAl(110)", "note": "2p3/2 of Cl, bonded to 2 Ni and Al of the surface; counted from free ClF3's Cl bonded to 3 F; its sort is unchecked against measurements", "r²SCAN": -8.99, "RPBE": -8.86, "PBEsol": -8.7}, {"member": "bare RuAl(110)", "note": "2p3/2 of Cl, bonded to Al and 2 Ru of the surface; counted from free ClF3's Cl bonded to 3 F; its sort is unchecked against measurements", "r²SCAN": -9.25, "RPBE": -9.06, "PBEsol": -8.89}], "agreement": {"margin": 0.1, "all methods": {"on_each_member's_sign": {"agree": 5, "disagree": 0}, "on_each_pair's_order": {"agree": 9, "disagree": 0, "too_close_to_tell": 1}}, "RPBE against r²SCAN": {"on_each_member's_sign": {"agree": 5, "disagree": 0}, "on_each_pair's_order": {"agree": 9, "disagree": 0, "too_close_to_tell": 1}, "mean_difference": 0.162, "mean_absolute_difference_as_percent_of_the_mean_size": 1.7, "mean_absolute_difference_in_changes_between_members_as_percent_of_their_mean_size": 5.6}, "PBEsol against r²SCAN": {"on_each_member's_sign": {"agree": 5, "disagree": 0}, "on_each_pair's_order": {"agree": 9, "disagree": 0, "too_close_to_tell": 1}, "mean_difference": 0.29, "mean_absolute_difference_as_percent_of_the_mean_size": 3.0, "mean_absolute_difference_in_changes_between_members_as_percent_of_their_mean_size": 9.7}}}, {"quantity": "F 1s binding energy from the Fermi level, in eV", "methods_and_checks": ["Plane-wave PAW DFT in VASP 6.6.1, as the difference of total energies with and without a core hole, corrected on a surface for the hole's periodic images. Each functional takes the same structure, which r²SCAN+rVV10 in our DFT code relaxed, mostly from a learned potential's proposal. Each element's binding energies are tied to one measured line, so the functionals' agreement on their size shows little, and it's their changes between members that test them. The runs have a frozen core, and on our test molecules r²SCAN's 2p shifts of Al, Si, P and S were on average 6 to 7% larger than all-electron PySCF's, by up to 0.6 eV, and some metals' were off by as large a share or more. A small shift whose initial- and final-state parts nearly cancel can be off by a larger one. A member with unlike atoms of an element gives the sort that its note names. Unless the quantity names an element, that atom can be of another element from one member to the next, as the one that binds comes first. Outside metals each face has its own zero, its vacuum level, so a change of binding energy between faces includes that of their potentials, and spectra wouldn't show it as it stands. Members can differ in their site and coverage, and their own records have the known errors."], "members": [{"member": "bare C54-TiSi₂(001)", "note": "1s of F, bonded to Ti of the surface; its sort is unchecked against measurements", "r²SCAN": 683.69, "RPBE": 683.66, "PBEsol": 683.76}, {"member": "bare CoSi₂(111), ending in a Si–Co–Si trilayer", "note": "1s of F, bonded to Si of the surface; its sort is unchecked against measurements", "r²SCAN": 685.0, "RPBE": 685.0, "PBEsol": 685.07}, {"member": "bare NiSi(010), in the setting Pnma, whose b is the shortest axis", "note": "1s of F, bonded to Si of the surface; its sort is unchecked against measurements", "r²SCAN": 684.83, "RPBE": 684.79, "PBEsol": 684.85}, {"member": "bare NiAl(110)", "note": "1s of F, bonded to 2 Al of the surface; its sort is unchecked against measurements", "r²SCAN": 685.33, "RPBE": 685.24, "PBEsol": 685.34}, {"member": "bare RuAl(110)", "note": "1s of F, bonded to Al of the surface; its sort is unchecked against measurements", "r²SCAN": 684.12, "RPBE": 684.06, "PBEsol": 684.16}], "agreement": {"margin": 0.1, "all methods": {"on_each_member's_sign": {"agree": 5, "disagree": 0}, "on_each_pair's_order": {"agree": 10, "disagree": 0}}, "RPBE against r²SCAN": {"on_each_member's_sign": {"agree": 5, "disagree": 0}, "on_each_pair's_order": {"agree": 10, "disagree": 0}, "mean_difference": -0.044, "mean_absolute_difference_as_percent_of_the_mean_size": 0.0, "mean_absolute_difference_in_changes_between_members_as_percent_of_their_mean_size": 5.0}, "PBEsol against r²SCAN": {"on_each_member's_sign": {"agree": 5, "disagree": 0}, "on_each_pair's_order": {"agree": 10, "disagree": 0}, "mean_difference": 0.042, "mean_absolute_difference_as_percent_of_the_mean_size": 0.0, "mean_absolute_difference_in_changes_between_members_as_percent_of_their_mean_size": 4.1}}}, {"quantity": "shift from free ClF3's F bonded to Cl, in eV", "methods_and_checks": ["Plane-wave PAW DFT in VASP 6.6.1, as the difference of total energies with and without a core hole, corrected on a surface for the hole's periodic images. Each functional takes the same structure, which r²SCAN+rVV10 in our DFT code relaxed, mostly from a learned potential's proposal. Each element's binding energies are tied to one measured line, so the functionals' agreement on their size shows little, and it's their changes between members that test them. The runs have a frozen core, and on our test molecules r²SCAN's 2p shifts of Al, Si, P and S were on average 6 to 7% larger than all-electron PySCF's, by up to 0.6 eV, and some metals' were off by as large a share or more. A small shift whose initial- and final-state parts nearly cancel can be off by a larger one. A member with unlike atoms of an element gives the sort that its note names. Unless the quantity names an element, that atom can be of another element from one member to the next, as the one that binds comes first. Outside metals each face has its own zero, its vacuum level, so a change of binding energy between faces includes that of their potentials, and spectra wouldn't show it as it stands. Members can differ in their site and coverage, and their own records have the known errors."], "members": [{"member": "bare C54-TiSi₂(001)", "note": "1s of F, bonded to Ti of the surface; counted from free ClF3's F bonded to Cl (the mean of 3 such atoms, at 693.16 eV in r²SCAN, which lie from 692.35 to 694.77); its sort is unchecked against measurements", "r²SCAN": -5.71, "RPBE": -5.67, "PBEsol": -5.57}, {"member": "bare CoSi₂(111), ending in a Si–Co–Si trilayer", "note": "1s of F, bonded to Si of the surface; counted from free ClF3's F bonded to Cl (the mean of 3 such atoms, at 693.16 eV in r²SCAN, which lie from 692.35 to 694.77); its sort is unchecked against measurements", "r²SCAN": -2.87, "RPBE": -2.93, "PBEsol": -2.91}, {"member": "bare NiSi(010), in the setting Pnma, whose b is the shortest axis", "note": "1s of F, bonded to Si of the surface; counted from free ClF3's F bonded to Cl (the mean of 3 such atoms, at 693.16 eV in r²SCAN, which lie from 692.35 to 694.77); its sort is unchecked against measurements", "r²SCAN": -3.61, "RPBE": -3.67, "PBEsol": -3.59}, {"member": "bare NiAl(110)", "note": "1s of F, bonded to 2 Al of the surface; counted from free ClF3's F bonded to Cl (the mean of 3 such atoms, at 693.16 eV in r²SCAN, which lie from 692.35 to 694.77); its sort is unchecked against measurements", "r²SCAN": -3.0, "RPBE": -3.13, "PBEsol": -3.02}, {"member": "bare RuAl(110)", "note": "1s of F, bonded to Al of the surface; counted from free ClF3's F bonded to Cl (the mean of 3 such atoms, at 693.16 eV in r²SCAN, which lie from 692.35 to 694.77); its sort is unchecked against measurements", "r²SCAN": -4.29, "RPBE": -4.35, "PBEsol": -4.22}], "agreement": {"margin": 0.1, "all methods": {"on_each_member's_sign": {"agree": 5, "disagree": 0}, "on_each_pair's_order": {"agree": 10, "disagree": 0}}, "RPBE against r²SCAN": {"on_each_member's_sign": {"agree": 5, "disagree": 0}, "on_each_pair's_order": {"agree": 10, "disagree": 0}, "mean_difference": -0.054, "mean_absolute_difference_as_percent_of_the_mean_size": 1.8, "mean_absolute_difference_in_changes_between_members_as_percent_of_their_mean_size": 4.9}, "PBEsol against r²SCAN": {"on_each_member's_sign": {"agree": 5, "disagree": 0}, "on_each_pair's_order": {"agree": 10, "disagree": 0}, "mean_difference": 0.034, "mean_absolute_difference_as_percent_of_the_mean_size": 1.5, "mean_absolute_difference_in_changes_between_members_as_percent_of_their_mean_size": 6.5}}}, {"quantity": "shift from the substrate's own line, of a surface atom that the species has changed, in eV", "methods_and_checks": ["Plane-wave PAW DFT in VASP 6.6.1, as the difference of total energies with and without a core hole, corrected on a surface for the hole's periodic images. Each functional takes the same structure, which r²SCAN+rVV10 in our DFT code relaxed, mostly from a learned potential's proposal. Each element's binding energies are tied to one measured line, so the functionals' agreement on their size shows little, and it's their changes between members that test them. The runs have a frozen core, and on our test molecules r²SCAN's 2p shifts of Al, Si, P and S were on average 6 to 7% larger than all-electron PySCF's, by up to 0.6 eV, and some metals' were off by as large a share or more. A small shift whose initial- and final-state parts nearly cancel can be off by a larger one. A member with unlike atoms of an element gives the sort that its note names. Unless the quantity names an element, that atom can be of another element from one member to the next, as the one that binds comes first. Outside metals each face has its own zero, its vacuum level, so a change of binding energy between faces includes that of their potentials, and spectra wouldn't show it as it stands. Members can differ in their site and coverage, and their own records have the known errors."], "members": [{"member": "bare C54-TiSi₂(001)", "note": "2p3/2 of surface Ti bonded to 8 Si, and to F of the species; its sort is unchecked against measurements", "r²SCAN": 1.2, "RPBE": 1.12, "PBEsol": 1.11}, {"member": "bare CoSi₂(111), ending in a Si–Co–Si trilayer", "note": "2p3/2 of surface Si bonded to 3 Co and 3 Si, and to F of the species; its sort is unchecked against measurements", "r²SCAN": 0.84, "RPBE": 0.78, "PBEsol": 0.77}, {"member": "bare NiSi(010), in the setting Pnma, whose b is the shortest axis", "note": "2p3/2 of surface Si bonded to 4 Ni and Si, and to F of the species; its sort is unchecked against measurements", "r²SCAN": 0.39, "RPBE": 0.33, "PBEsol": 0.32}, {"member": "bare NiAl(110)", "note": "2p3/2 of surface Al bonded to 2 Ni and Al, and to 2 F and Cl of the species; its sort is unchecked against measurements", "r²SCAN": 1.19, "RPBE": 1.14, "PBEsol": 1.09}, {"member": "bare RuAl(110)", "note": "3d5/2 of surface Ru bonded to 6 Al and 4 Ru, and to F of the species; its sort is unchecked against measurements", "r²SCAN": -0.19, "RPBE": -0.19, "PBEsol": -0.17}], "agreement": {"margin": 0.1, "all methods": {"on_each_member's_sign": {"agree": 5, "disagree": 0}, "on_each_pair's_order": {"agree": 9, "disagree": 0, "too_close_to_tell": 1}}, "RPBE against r²SCAN": {"on_each_member's_sign": {"agree": 5, "disagree": 0}, "on_each_pair's_order": {"agree": 9, "disagree": 0, "too_close_to_tell": 1}, "mean_difference": -0.05, "mean_absolute_difference_as_percent_of_the_mean_size": 6.6, "mean_absolute_difference_in_changes_between_members_as_percent_of_their_mean_size": 4.7}, "PBEsol against r²SCAN": {"on_each_member's_sign": {"agree": 5, "disagree": 0}, "on_each_pair's_order": {"agree": 9, "disagree": 0, "too_close_to_tell": 1}, "mean_difference": -0.062, "mean_absolute_difference_as_percent_of_the_mean_size": 9.2, "mean_absolute_difference_in_changes_between_members_as_percent_of_their_mean_size": 7.3}}}]}